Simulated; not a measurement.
{"material": "HfS₂ on WTeS", "family": "stacked monolayers of transition-metal dichalcogenides", "design": {"first": "WTeS", "second": "HfS2"}, "what": "The band offsets of one monolayer on another. The barrier for an electron is the second sheet's conduction edge less the first's, and for a hole the first's valence edge less the second's. Where a sheet's two faces are of different elements, the one named last faces the other sheet. A polar sheet's free structure may be given either way up. No sheet's stability was tested. Structures are Cartesian, in Å.", "method": "Each free sheet is relaxed in r²SCAN+rVV10 within its structure type, after a rough relaxation in PBEsol. Its band edges against the vacuum are HSE06's, with r²SCAN's shift by spin–orbit coupling. A slightly strained common cell, relaxed in r²SCAN+rVV10, adds the dipole that joining makes. It stands for a twisted or incommensurate stack, on which the spacing and binding depend. The sheets' mixing of states and screening of each other are left out, as are excitons, and an alloy is one ordered cell. All is in VASP, without spin polarisation.", "check_against_measurements": {"summary": "Five measured barriers for electrons, all between dichalcogenides of Mo, W or Pt, were missed by 0.07 eV on average, and the difference between two that share a sheet by 0.13 eV, against 0.29 for predicting no change. Three are differences of excitons' energies that neglect their binding, so are probably too small (Baranowski 2017, Catanzaro 2023, Zhao 2024), one is converted from a valence offset (Li 2021, with Goryca 2019's gaps), and the only one from tunnelling spectra was missed by 0.26 eV (Zhang 2025). No polar sheet, no sheet of Zr, Hf or Pd, and no gap or binding energy was checked.", "properties": {"barrier for electrons": {"bar": "missed, with only five measured junctions and four independent changes, where it asks for six of each (their error in a change was 0.13 eV, against 0.29 for predicting none)", "least_change_taken_as_resolved": "0.3 eV"}}, "failed": {"barrier for holes": "an error in a change of 1.12 eV, against a bar of 0.35 and 1.07 for predicting no change, mostly through three doubtful measurements among nine"}}, "first": {"name": "WTeS", "formula": "WTeS", "structure_type": "trigonal prisms, like MoS₂", "edges_against_the_facing_vacuum_eV": {"r2SCAN": {"valence": -5.868, "conduction": -4.512}, "HSE06": {"valence": -6.12, "conduction": -4.383}, "HSE06_with_spin_orbit_shift": {"valence": -6.078, "conduction": -4.428}}, "edges_in_this_cell's_zone": ["0.06 Å⁻¹ from Γ", "K"], "gap_eV": 1.649, "least_direct_gap_eV": 1.746, "vacuum_rise_from_far_to_facing_side_eV": 1.481, "before_relaxing": {"symbols": ["S", "W", "Te"], "cell": [[3.1702, 0.0, 0.0], [-1.5851, 2.745474, 0.0], [0.0, 0.0, 17.635568]], "positions": [[0.0, 1.830316, 7.0], [0.0, 0.0, 8.583144], [0.0, 1.830316, 10.635568]]}, "relaxed": {"symbols": ["S", "W", "Te"], "cell": [[3.349885, 0.0, 0.0], [-1.674943, 2.901086, 0.0], [0.0, 0.0, 17.371237]], "positions": [[-0.0, 1.934057, 7.0], [-0.0, 0.0, 8.476005], [-0.0, 1.934057, 10.371237]]}}, "second": {"name": "HfS2", "formula": "HfS2", "structure_type": "octahedra, like CdI₂", "edges_against_the_facing_vacuum_eV": {"r2SCAN": {"valence": -6.692, "conduction": -5.065}, "HSE06": {"valence": -6.999, "conduction": -4.911}, "HSE06_with_spin_orbit_shift": {"valence": -6.925, "conduction": -4.918}}, "edges_in_this_cell's_zone": ["Γ", "M"], "gap_eV": 2.007, "least_direct_gap_eV": 2.883, "vacuum_rise_from_far_to_facing_side_eV": 0.0, "before_relaxing": {"symbols": ["S", "Hf", "S"], "cell": [[3.6465, 0.0, 0.0], [-1.82325, 3.157962, 0.0], [0.0, 0.0, 16.877623]], "positions": [[-0.0, 2.105308, 7.0], [0.0, 0.0, 8.438812], [1.82325, 1.052654, 9.877623]]}, "relaxed": {"symbols": ["S", "Hf", "S"], "cell": [[3.628752, 0.0, 0.0], [-1.814376, 3.142591, 0.0], [0.0, 0.0, 16.875097]], "positions": [[-0.0, 2.095061, 7.0], [-0.0, 0.0, 8.437548], [1.814376, 1.04753, 9.875097]]}}, "alignment": "type II, with electrons in HfS₂ and holes in WTeS, 1.18 eV apart", "barriers_from_first_into_second_eV": {"electron": -0.471, "hole": 0.828}, "stack": {"principal_strains": [[-0.0117, -0.0117], [0.0121, 0.0121]], "spacing_A": 3.335, "rigid_binding_meV_per_A2": 15.69, "rise_of_second_sheet_by_the_dipole_eV": 0.019, "before_relaxing": {"symbols": ["S", "W", "Te", "S", "W", "Te", "S", "W", "Te", "S", "W", "Te", "S", "W", "Te", "S", "W", "Te", "S", "W", "Te", "S", "W", "Te", "S", "W", "Te", "S", "W", "Te", "S", "W", "Te", "S", "W", "Te", "S", "W", "Te", "S", "W", "Te", "S", "W", "Te", "S", "W", "Te", "S", "Hf", "S", "S", "Hf", "S", "S", "Hf", "S", "S", "Hf", "S", "S", "Hf", "S", "S", "Hf", "S", "S", "Hf", "S", "S", "Hf", "S", "S", "Hf", "S", "S", "Hf", "S", "S", "Hf", "S", "S", "Hf", "S", "S", "Hf", "S"], "cell": [[13.242537, 0.0, 0.0], [-6.62127, 11.468375, 0.0], [0.0, 0.0, 23.648334]], "positions": [[0.0, 1.911395, 10.371237], [0.0, 0.0, 8.895232], [0.0, 1.911395, 7.0], [-1.655318, 4.778489, 10.371237], [-1.655318, 2.867094, 8.895232], [-1.655318, 4.778489, 7.0], [-3.310635, 7.645583, 10.371237], [-3.310635, 5.734187, 8.895232], [-3.310635, 7.645583, 7.0], [-4.965953, 10.512676, 10.371237], [-4.965953, 8.601281, 8.895232], [-4.965953, 10.512676, 7.0], [3.310634, 1.911395, 10.371237], [3.310634, 0.0, 8.895232], [3.310634, 1.911395, 7.0], [1.655317, 4.778489, 10.371237], [1.655317, 2.867094, 8.895232], [1.655317, 4.778489, 7.0], [-1e-06, 7.645583, 10.371237], [-1e-06, 5.734187, 8.895232], [-1e-06, 7.645583, 7.0], [-1.655318, 10.512676, 10.371237], [-1.655318, 8.601281, 8.895232], [-1.655318, 10.512676, 7.0], [6.621269, 1.911395, 10.371237], [6.621269, 0.0, 8.895232], [6.621269, 1.911395, 7.0], [4.965951, 4.778489, 10.371237], [4.965951, 2.867094, 8.895232], [4.965951, 4.778489, 7.0], [3.310633, 7.645583, 10.371237], [3.310633, 5.734187, 8.895232], [3.310633, 7.645583, 7.0], [1.655316, 10.512676, 10.371237], [1.655316, 8.601281, 8.895232], [1.655316, 10.512676, 7.0], [9.931903, 1.911395, 10.371237], [9.931903, 0.0, 8.895232], [9.931903, 1.911395, 7.0], [8.276585, 4.778489, 10.371237], [8.276585, 2.867094, 8.895232], [8.276585, 4.778489, 7.0], [6.621268, 7.645583, 10.371237], [6.621268, 5.734187, 8.895232], [6.621268, 7.645583, 7.0], [4.96595, 10.512676, 10.371237], [4.96595, 8.601281, 8.895232], [4.96595, 10.512676, 7.0], [9.47791, 1.346243, 16.648334], [11.005895, 2.816548, 15.210786], [8.968582, 3.40467, 13.773237], [6.931268, 3.992791, 16.648334], [8.459253, 5.463096, 15.210786], [6.42194, 6.051218, 13.773237], [5.912612, 0.464061, 16.648334], [7.440597, 1.934365, 15.210786], [5.403283, 2.522487, 13.773237], [4.384626, 6.639339, 16.648334], [5.912611, 8.109644, 15.210786], [3.875297, 8.697766, 13.773237], [3.365969, 3.110609, 16.648334], [4.893955, 4.580913, 15.210786], [2.856641, 5.169035, 13.773237], [-4.273957, 11.050253, 16.648334], [3.875298, 1.052183, 15.210786], [1.837985, 1.640305, 13.773237], [1.837983, 9.285887, 16.648334], [3.365969, 10.756192, 15.210786], [1.328655, 11.344314, 13.773237], [0.819327, 5.757157, 16.648334], [2.347312, 7.227461, 15.210786], [0.309999, 7.815583, 13.773237], [-0.199329, 2.228426, 16.648334], [1.328656, 3.698731, 15.210786], [-0.708657, 4.286853, 13.773237], [5.403282, 10.16807, 16.648334], [0.31, 0.17, 15.210786], [11.515224, 0.758122, 13.773237], [-1.727315, 8.403705, 16.648334], [-0.19933, 9.874009, 15.210786], [-2.236643, 10.462131, 13.773237], [10.496566, 4.874974, 16.648334], [-1.217986, 6.345279, 15.210786], [-3.255299, 6.933401, 13.773237], [7.949924, 7.521522, 16.648334], [-3.764628, 8.991827, 15.210786], [7.440596, 9.579949, 13.773237]]}, "relaxed": {"symbols": ["S", "W", "Te", "S", "W", "Te", "S", "W", "Te", "S", "W", "Te", "S", "W", "Te", "S", "W", "Te", "S", "W", "Te", "S", "W", "Te", "S", "W", "Te", "S", "W", "Te", "S", "W", "Te", "S", "W", "Te", "S", "W", "Te", "S", "W", "Te", "S", "W", "Te", "S", "W", "Te", "S", "Hf", "S", "S", "Hf", "S", "S", "Hf", "S", "S", "Hf", "S", "S", "Hf", "S", "S", "Hf", "S", "S", "Hf", "S", "S", "Hf", "S", "S", "Hf", "S", "S", "Hf", "S", "S", "Hf", "S", "S", "Hf", "S", "S", "Hf", "S"], "cell": [[13.242537, 0.0, 0.0], [-6.62127, 11.468375, 0.0], [0.0, 0.0, 23.576447]], "positions": [[-0.001005, 1.910914, 10.409582], [-8e-05, 0.00048, 8.91629], [-7.6e-05, 1.911656, 7.002954], [-1.660915, 4.781447, 10.402708], [11.58677, 2.866896, 8.916585], [-1.655321, 4.777809, 7.001383], [-3.311243, 7.648688, 10.397794], [9.93028, 5.735146, 8.912194], [-3.31126, 7.645975, 7.000286], [-4.963792, 10.516681, 10.405185], [8.275566, 8.603202, 8.914445], [-4.965972, 10.512863, 7.001914], [3.313503, 1.911928, 10.407289], [3.311629, 0.001138, 8.914098], [3.310702, 1.911716, 7.002819], [1.652983, 4.777906, 10.40484], [1.654978, 2.86642, 8.916412], [1.655161, 4.777752, 7.001703], [-0.002275, 7.644243, 10.394154], [-0.001309, 5.732531, 8.913069], [0.000134, 7.645221, 7.000229], [-1.649782, 10.513632, 10.396242], [-1.655674, 8.601925, 8.910811], [-1.655602, 10.513007, 7.0], [6.624983, 1.908903, 10.405967], [6.623478, 0.000296, 8.91141], [6.621531, 1.912262, 7.001806], [4.964292, 4.778071, 10.409264], [4.967373, 2.867197, 8.915894], [4.966396, 4.778194, 7.00239], [3.308434, 7.64005, 10.404092], [3.310067, 5.731974, 8.914402], [3.311084, 7.64556, 7.001506], [1.655572, 10.508544, 10.400484], [1.655863, 8.599768, 8.912378], [1.656249, 10.512641, 7.000882], [9.931466, 1.910607, 10.408865], [9.933155, -0.000651, 8.91604], [9.932026, 1.911401, 7.003329], [8.276277, 4.782265, 10.407314], [8.277323, 2.867872, 8.916056], [8.275872, 4.778251, 7.002084], [6.621058, 7.647034, 10.407896], [6.620393, 5.734653, 8.91604], [6.620947, 7.645537, 7.002884], [4.967896, 10.511039, 10.408915], [4.965427, 8.60084, 8.916124], [4.965809, 10.512505, 7.002771], [9.479859, 1.348572, 16.576063], [11.006098, 2.816288, 15.152968], [8.968816, 3.401898, 13.735098], [6.930689, 3.992012, 16.575944], [8.458382, 5.462964, 15.153685], [6.42282, 6.050154, 13.735428], [5.91072, 0.46359, 16.575209], [7.441217, 1.935497, 15.153913], [5.400363, 2.524233, 13.736527], [4.383867, 6.640179, 16.576442], [5.911816, 8.109604, 15.153476], [3.87689, 8.703235, 13.737448], [3.366433, 3.110387, 16.575698], [4.894335, 4.580835, 15.153378], [2.860127, 5.171084, 13.737549], [-4.274654, 11.050786, 16.575836], [3.875471, 1.052786, 15.15358], [1.83513, 1.63966, 13.735369], [1.83963, 9.287355, 16.57581], [3.366797, 10.756623, 15.154161], [1.326254, 11.348936, 13.742204], [0.81837, 5.757437, 16.575663], [2.347856, 7.226367, 15.154819], [0.312015, 7.817333, 13.748302], [-0.198464, 2.227398, 16.575693], [1.329104, 3.697647, 15.153766], [-0.70329, 4.28577, 13.738782], [5.403597, 10.169252, 16.576447], [0.309482, 0.17007, 15.153242], [11.515205, 0.758857, 13.734287], [-1.726796, 8.403314, 16.57569], [-0.198598, 9.874247, 15.156401], [-2.240974, 10.460268, 13.744659], [-2.74536, 4.873037, 16.575597], [-1.218748, 6.344582, 15.155886], [-3.25466, 6.929061, 13.743845], [7.949568, 7.51903, 16.575951], [-3.765645, 8.992557, 15.15553], [7.437855, 9.577612, 13.736793]]}}, "run_times": ["r²SCAN+rVV10 relaxation of a free sheet in VASP, on 10×10 k-points (3 atoms): 247 s on 16 vCPUs (Intel Xeon).", "r²SCAN and HSE06 bands of a free sheet in VASP, on 18×18 k-points, 2 runs (3 atoms): 206 to 421 s each on 16 vCPUs (AMD EPYC, Intel Xeon).", "r²SCAN bands of a free sheet with spin–orbit coupling in VASP, on 36×36 k-points, 2 runs (3 atoms): 406 to 525 s each on 16 vCPUs (AMD EPYC, Intel Xeon).", "r²SCAN+rVV10 relaxation of a free sheet in VASP, on 9×9 k-points (3 atoms): 265 s on 16 vCPUs (Intel Xeon).", "r²SCAN+rVV10 search for the stack's spacing in VASP, on 2×2 k-points (87 atoms): 4,128 s on 60 vCPUs (AMD EPYC).", "r²SCAN+rVV10 relaxation of the stack in VASP, on 2×2 k-points (87 atoms): 2,665 s on 60 vCPUs (AMD EPYC).", "r²SCAN+rVV10 energy and dipole of the stack in VASP, on 2×2 k-points (87 atoms): 4,588 s on 60 vCPUs (AMD EPYC).", "r²SCAN+rVV10 energy and dipole of the stack's lower sheet in VASP, on 2×2 k-points (48 atoms): 1,418 s on 60 vCPUs (Intel Xeon).", "r²SCAN+rVV10 energy and dipole of the stack's upper sheet in VASP, on 2×2 k-points (39 atoms): 717 s on 60 vCPUs (AMD EPYC)."]}